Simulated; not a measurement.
{"film": "amorphous Ga–Zn oxide (Ga:Zn = 1:1)", "defect": "one added H", "series": "Added H atoms in amorphous Ga–Zn oxide (Ga:Zn = 1:1), from site to site", "method": "Plane-wave PAW DFT in our DFT code, at the one k-point (¼, ¼, ¼) and at the film's own fixed lattice. r²SCAN found the structures, with the middle of a smooth cutoff at 330 eV in the searches and then at 540 eV. HSE06, DD-PBE0 and HISS are single points at those structures, at 510 eV. DD-PBE0 has 1/ε∞ = 0.306 of exact exchange, by the film's calculated ε∞, and HISS is a double range-separated hybrid. An even number of electrons was relaxed without spin, and then tested for a lower magnetic state in r²SCAN, but in the hybrids only at saddles with a narrow gap. \"HSE06, relaxed\" is no single point, but has each structure converged again in HSE06. At each charge DFT relaxed starting structures about the site, and for a full shell that stayed there a learned potential proposed more. The lowest form at the site was taken, which needn't be the lowest in the cell. Where hops were searched, it then settled, step by step, into any lower minimum that it reaches with its electrons kept, either over less than 0.2 eV or, if that minimum is no hop away, by a way no higher than its lowest hop. Values are for the settled form unless they say otherwise. H was searched throughout one sphere, of radius 3.5 Å about an O, so its forms lie at different places. At +1 it's a hydroxyl. At −1 it was searched as H⁻ on metal, and separately as a hydroxyl beside two electrons that metals trap within 4.2 Å of the H, and a level takes the lower of those in each method unless it says otherwise. That second search mostly began by drawing two metals together as the O between them made way. It had no learned potential, hops or settling, so how fast its form arises is unknown, and charge 0 wasn't started from it. A hop moves an O or H by over 1.5 Å to another site, or changes what an H is bonded to. It keeps any trapped electrons at every minimum and saddle on its way, and in r²SCAN has a barrier back of at least 0.15 eV. Its barrier is r²SCAN's highest saddle over the start, with no zero-point energy or correction for images. Where it has several, those within 0.1 eV of that one were tested too, and some lower ones, as where its prefactor is large. Its rate adds the waiting time over any of them that lengthens the wait by a quarter or more in some method. An untested one may still be the slowest. A rate is along that one way, and counts no time in any minimum but the start. A hop's end may fall further. A single hop may be undone, so these aren't the activation energies of diffusion. Climbing-image nudged elastic bands (NEBs) ran towards the likeliest neighbouring minima. A saddle was sought at each hump, and any that converged was relaxed down both sides, until saddles, or NEBs with no hump, joined the two ends, or a few rounds had run. The lowest hops found are given, with each sort of end in turn. Rates are from harmonic transition-state theory with quantum modes and no thermal expansion, times Skodje and Truhlar's tunnelling factor for a parabolic barrier. A prefactor is one saddle's rate divided by exp(−barrier/kT), so it includes the zero-point energy, which the barrier leaves out. Every method's rate has r²SCAN's prefactor, in which any other mode within 15 cm⁻¹ of zero counts as 15. The modes are the whole cell's, at the lower cutoff. Structures and charges are r²SCAN's. In, Ga and Zn count as bonded to O within 2.65, 2.35 and 2.5 Å, and to H within 2.45, 2.2 and 2.25. A bond to O is broken or made if it passes that by 0.15 Å on both sides. Coordinates are in Å from the O, the vacant site, the H or the middle of two H.", "film's_making": "The film is modelled by 8 cubic, periodic and stoichiometric cells of 162 atoms, with no surface and no hydrogen of their own. A learned potential cooled each from a melt, at 10 K/ps from 1,900 to 700 K, at no pressure. r²SCAN relaxed the cells to zero pressure, though a cube keeps a shear stress of about 1 GPa, and aged them: it put a vacancy (neutral, and +2) or a proton at each O, or a hydride beside each metal atom, relaxed, undid that and relaxed again, and kept any form that was over 0.04 eV lower with no O–O or metal–metal bond. A wider search can still find lower ones. A sputtered or ALD film isn't made so, and its structure may differ.", "known_errors": "At 34 sites r²SCAN's search was repeated with twice the effort and another seed. Of their 50 lowest barriers, 37 stayed within 0.05 eV. The rest moved by a median of 24%, and three several-fold, mostly as the defect began in another form. At the full cutoff and with opposite finite differences, 12 hops' r²SCAN prefactors moved by 0.08 of a decade (root mean square; 20%), but the harmonic approximation itself wasn't tested. Converged again in cells eight times as large, in r²SCAN at the lower cutoff, 61 barriers moved by 0.10 eV (root mean square; 12% of their mean), and most where the defect rearranges the film widely. Nine more had saddles whose filled level lay over r²SCAN's conduction edge or within 0.3 eV of it, and at least four of those ionised. Even with their electrons kept at the defect, the nine fell by 25% on average (17% in HSE06 at those structures), and two by over 75%. At the same structures, 31 r²SCAN barriers differed in VASP by 0.05 eV (root mean square; 6%). Against the RPA at the same structures, 36 barriers of defects with H were on average 12% lower in r²SCAN, and 7 to 8% in HSE06 and DD-PBE0, while HISS's scattered by 12%. For 24 of bare vacancies, the root mean square difference was 5% in HSE06 and DD-PBE0, 10% in r²SCAN and 14% in HISS. ", "lab_check": "We found no measurement of single hops in a film, or of H⁻'s, so only H⁺'s long-range diffusion was tested. For H⁺ in crystalline In₂O₃, HSE06's diffusivity at 450 °C was 6 times the measured one, within our bar of 30 times, but its activation energy was 44% (0.21 eV) too high, which misses our bar of 25%. In amorphous InGaZnO₄, HSE06's diffusivity (a geometric mean of eight cells) was off from four measured ones by a factor of 12 (from the logarithms' root mean square), within the bar of 30, being about 12 times too low at 100 °C and 19 times too high at 400. Its activation energy was 54% (0.44 eV) over the slope through those four, which misses the bar of 25%, and the other methods' were 46 to 68% over. The search was widened after the first comparison, in which HSE06 had a factor of 14 and 61%. The four are from one study, by way of a later paper's figure, of films rich in H whose ratio we took to be 1:1:1, and don't lie on one line: deuterium's slope up to 200 °C is 0.89 eV, and H's from 300 °C is 1.29. In crystalline ZnO, where we set no bar as measured slopes disagree, HSE06's diffusivity at 300 °C was about 85 times two measured ones, which traps may lower. Models of films' anneals and transistors' drift that were built on like calculations have missed their tests against measurements.", "cell": {"atoms": "Ga36 Zn36 O90", "side_Å": 12.66, "film's_density_g/cm³": 5.17}, "site": "cell 6, site 89, an O that was chosen at random, apart from its cell's others", "charges": [{"charge": "+1", "start": {"hydrogen_is": "a hydroxyl", "hydrogen": [{"nearest_O_Å": 0.982, "next_O_Å": 1.96, "between_those_O_Å": 2.84, "nearest_O's_metals": "Ga at 1.89 Å (4 O), Ga at 1.92 Å (4 O)", "Bader_charge_e": 0.62}]}, "search": "16 relaxations at neighbouring places, 29 NEBs and 37 saddles", "hops": [{"hop": "the proton moves to another O", "saddles_on_the_way": 1, "H_moves_Å": [1.12], "film's_change": {"furthest_move": "Zn by 0.29 Å"}, "saddle": {"its_unstable_mode_moves_most": "H", "hydrogen": [{"nearest_O_Å": 1.223, "next_O_Å": 1.26, "between_those_O_Å": 2.45, "nearest_O's_metals": "Ga at 1.86 Å (4 O), Zn at 2.12 Å (4 O), Zn at 2.13 Å (5 O)", "Bader_charge_e": 0.62}], "atoms_within_3.5_Å_of_the_moving_H_xyz": "H 0.00 0.00 0.00; O -1.21 -0.03 0.14; O 1.23 -0.20 0.16; Ga -1.25 -1.88 0.14; Ga 1.64 0.65 1.78; Zn -1.37 1.31 1.78; O 0.40 1.99 1.65; O -0.49 -2.42 -1.45; Ga 2.58 -0.93 -0.88; O -0.46 -2.54 1.70; Zn 0.54 3.05 0.06; Zn -3.05 0.68 -0.69; O 0.28 2.73 -1.83", "imaginary_wavenumber_cm⁻¹": 1000}, "end": {"hydrogen_is": "a hydroxyl", "hydrogen": [{"nearest_O_Å": 0.984, "next_O_Å": 1.96, "between_those_O_Å": 2.71, "nearest_O's_metals": "Ga at 1.89 Å (4 O), Zn at 2.09 Å (5 O), Zn at 2.28 Å (4 O)", "Bader_charge_e": 0.62}]}, "end_over_the_start_eV": {"r²SCAN": 0.12, "HSE06": 0.13, "DD-PBE0": 0.13, "HISS": 0.14, "HSE06, relaxed": 0.13}, "barrier_eV": {"r²SCAN": 0.3, "HSE06": 0.34, "DD-PBE0": 0.38, "HISS": 0.47, "HSE06, relaxed": 0.34}, "barrier's_range_across_methods": {"eV": 0.17, "percent_of_their_mean": 47}, "zero-point_change_eV": -0.15, "rates": {"100 °C": {"prefactor_THz": 1700.0, "log10_of_the_rate_per_second": {"r²SCAN": 11.1, "HSE06": 10.7, "DD-PBE0": 10.1, "HISS": 8.8, "HSE06, relaxed": 10.6}, "range_in_decades": 2.3, "H's_rate_over_D's": 3.1}, "250 °C": {"prefactor_THz": 520.0, "log10_of_the_rate_per_second": {"r²SCAN": 11.8, "HSE06": 11.5, "DD-PBE0": 11.0, "HISS": 10.1, "HSE06, relaxed": 11.4}, "range_in_decades": 1.7, "H's_rate_over_D's": 2.4}, "400 °C": {"prefactor_THz": 280.0, "log10_of_the_rate_per_second": {"r²SCAN": 12.2, "HSE06": 11.9, "DD-PBE0": 11.6, "HISS": 10.9, "HSE06, relaxed": 11.9}, "range_in_decades": 1.3, "H's_rate_over_D's": 2.1}}}, {"hop": "the proton moves to another O", "saddles_on_the_way": 1, "H_moves_Å": [1.24], "film's_change": {"furthest_move": "O by 0.58 Å", "move_over_0.5_Å": "1 O"}, "saddle": {"its_unstable_mode_moves_most": "H", "hydrogen": [{"nearest_O_Å": 1.238, "next_O_Å": 1.25, "between_those_O_Å": 2.33, "nearest_O's_metals": "Ga at 1.90 Å (4 O), Zn at 1.95 Å (4 O), Zn at 1.97 Å (4 O)", "Bader_charge_e": 0.61}], "atoms_within_3.5_Å_of_the_moving_H_xyz": "H 0.00 0.00 0.00; O -0.24 0.90 0.82; O 0.75 -1.00 -0.09; Ga 1.16 -0.17 1.54; O -2.21 -0.70 -0.24; Zn -0.06 2.45 -0.34; Zn -2.11 0.49 1.31; Ga 2.06 -1.61 -1.22; O -0.34 2.08 -2.22; Ga -1.85 -2.46 -0.21; O 1.79 2.69 0.10; O 0.71 -1.14 3.03; Zn 1.08 1.18 -3.04; O 2.28 -0.38 -2.57; O 2.89 0.20 1.94", "imaginary_wavenumber_cm⁻¹": 1250}, "end": {"hydrogen_is": "a hydroxyl", "hydrogen": [{"nearest_O_Å": 0.995, "next_O_Å": 1.85, "between_those_O_Å": 2.61, "nearest_O's_metals": "Ga at 1.95 Å (4 O), Zn at 2.01 Å (4 O), Zn at 2.09 Å (4 O)", "Bader_charge_e": 0.62}]}, "end_over_the_start_eV": {"r²SCAN": 0.54, "HSE06": 0.53, "DD-PBE0": 0.52, "HISS": 0.51, "HSE06, relaxed": 0.53}, "barrier_eV": {"r²SCAN": 0.93, "HSE06": 0.93, "DD-PBE0": 0.94, "HISS": 0.97, "HSE06, relaxed": 0.93}, "barrier's_range_across_methods": {"eV": 0.04, "percent_of_their_mean": 4}, "zero-point_change_eV": -0.1, "rates": {"100 °C": {"prefactor_THz": 200.0, "log10_of_the_rate_per_second": {"r²SCAN": 1.7, "HSE06": 1.8, "DD-PBE0": 1.7, "HISS": 1.2, "HSE06, relaxed": 1.8}, "range_in_decades": 0.5, "H's_rate_over_D's": 6.4}, "250 °C": {"prefactor_THz": 46.0, "log10_of_the_rate_per_second": {"r²SCAN": 4.7, "HSE06": 4.7, "DD-PBE0": 4.6, "HISS": 4.3, "HSE06, relaxed": 4.7}, "range_in_decades": 0.4, "H's_rate_over_D's": 3.3}, "400 °C": {"prefactor_THz": 23.0, "log10_of_the_rate_per_second": {"r²SCAN": 6.4, "HSE06": 6.4, "DD-PBE0": 6.4, "HISS": 6.1, "HSE06, relaxed": 6.4}, "range_in_decades": 0.3, "H's_rate_over_D's": 2.5}}}, {"hop": "the proton moves to another O", "saddles_on_the_way": 1, "H_moves_Å": [2.51], "film's_change": {"furthest_move": "Ga by 0.92 Å", "move_over_0.5_Å": "1 Ga, 1 Zn and 2 O", "bonds_broken": "1 Ga–O and 2 Zn–O", "bonds_made": "1 Ga–O and 2 Zn–O"}, "saddle": {"its_unstable_mode_moves_most": "H", "hydrogen": [{"nearest_O_Å": 1.152, "next_O_Å": 1.34, "between_those_O_Å": 2.49, "nearest_O's_metals": "Ga at 1.96 Å (4 O), Ga at 1.97 Å (4 O), Zn at 2.16 Å (4 O)", "Bader_charge_e": 0.63}], "atoms_within_3.5_Å_of_the_moving_H_xyz": "H 0.00 0.00 0.00; O -0.77 -0.66 -0.55; O 0.81 0.80 0.70; Ga -1.98 -0.27 0.94; Ga 2.30 0.48 -0.32; O 2.05 -1.31 -0.82; Ga -0.36 -2.58 -0.72; Zn -0.98 0.14 -2.54; O -2.17 1.50 0.81; O -1.16 -1.04 2.41; Ga 1.01 1.80 2.27; O 0.93 -0.13 -3.11; O 0.50 -3.09 0.89; Zn 2.34 -2.24 1.09; O 2.44 1.78 -1.62", "imaginary_wavenumber_cm⁻¹": 636}, "end": {"hydrogen_is": "a hydroxyl", "hydrogen": [{"nearest_O_Å": 1.0, "next_O_Å": 1.65, "between_those_O_Å": 2.64, "nearest_O's_metals": "Ga at 1.88 Å (4 O), Zn at 1.99 Å (4 O)", "Bader_charge_e": 0.62}]}, "end_over_the_start_eV": {"r²SCAN": 0.73, "HSE06": 0.74, "DD-PBE0": 0.74, "HISS": 0.72}, "barrier_eV": {"r²SCAN": 0.98, "HSE06": 0.99, "DD-PBE0": 0.99, "HISS": 0.97, "HSE06, relaxed": 0.99}, "barrier's_range_across_methods": {"eV": 0.03, "percent_of_their_mean": 3}, "zero-point_change_eV": -0.09, "rates": {"100 °C": {"prefactor_THz": 110.0, "log10_of_the_rate_per_second": {"r²SCAN": 0.7, "HSE06": 0.6, "DD-PBE0": 0.6, "HISS": 0.9, "HSE06, relaxed": 0.6}, "range_in_decades": 0.3, "H's_rate_over_D's": 3.3}, "250 °C": {"prefactor_THz": 50.0, "log10_of_the_rate_per_second": {"r²SCAN": 4.2, "HSE06": 4.1, "DD-PBE0": 4.1, "HISS": 4.4, "HSE06, relaxed": 4.1}, "range_in_decades": 0.2, "H's_rate_over_D's": 2.4}, "400 °C": {"prefactor_THz": 32.0, "log10_of_the_rate_per_second": {"r²SCAN": 6.1, "HSE06": 6.1, "DD-PBE0": 6.1, "HISS": 6.3, "HSE06, relaxed": 6.1}, "range_in_decades": 0.2, "H's_rate_over_D's": 2.0}}, "notes": ["At the end, relaxing in HSE06 led to another structure, with a move of 0.5 Å, so that has no value."]}]}, {"charge": "−1", "start": {"hydrogen_is": "H on metal", "hydrogen": [{"nearest_O_Å": 2.68, "its_metals": "Zn at 1.65 Å (4 O), Zn at 1.82 Å (4 O)", "Bader_charge_e": -0.45}]}, "search": "22 relaxations at neighbouring places, 13 NEBs and 13 saddles", "ionising": "It can give electrons to the conduction band, as it becomes a hydroxyl. In r²SCAN the lowest such way found has its top 1.86 eV over the start. That is only an upper bound, and has no rate, since the band lies well over its true edge at this k-point.", "hops": [{"hop": "H moves among the metals", "saddles_on_the_way": 2, "at_the_highest": "a rearrangement on the way", "H_moves_Å": [3.66], "film's_change": {"furthest_move": "Zn by 1.29 Å", "move_over_0.5_Å": "2 Zn", "bonds_broken": "1 Ga–O and 2 Zn–O", "bonds_made": "4 Zn–O"}, "saddle": {"its_unstable_mode_moves_most": "Zn", "hydrogen": [{"nearest_O_Å": 2.414, "its_metals": "Zn at 1.69 Å (3 O)", "Bader_charge_e": -0.48}], "atoms_within_3.5_Å_of_the_moving_H_xyz": "H 0.00 0.00 0.00; Zn -1.41 0.90 0.28; Zn 1.05 2.04 -0.49; O 0.46 -1.31 -1.98; Ga 0.30 -2.41 -0.52; Ga -0.76 -1.11 2.16; Zn -0.77 0.33 -2.41; O -0.25 2.42 0.83; O -1.09 -2.29 0.73; O -1.95 0.25 2.02; O 0.97 -0.67 2.62; O -2.16 1.23 -1.46; O 0.65 1.69 -2.34; O 1.59 -2.96 0.74; O 2.87 1.93 0.10", "imaginary_wavenumber_cm⁻¹": 90}, "end": {"hydrogen_is": "H on metal", "hydrogen": [{"nearest_O_Å": 2.422, "its_metals": "Zn at 1.59 Å (3 O), Ga at 2.15 Å (4 O)", "Bader_charge_e": -0.45}]}, "end_over_the_start_eV": {"r²SCAN": 0.48, "HSE06": 0.42, "DD-PBE0": 0.41, "HISS": 0.42, "HSE06, relaxed": 0.42}, "barrier_eV": {"r²SCAN": 1.0, "HSE06": 0.94, "DD-PBE0": 0.89, "HISS": 0.87, "HSE06, relaxed": 0.94}, "barrier's_range_across_methods": {"eV": 0.13, "percent_of_their_mean": 14}, "zero-point_change_eV": 0.01, "other_saddles_that_slow_it": [{"over_r²SCAN's_highest_eV": {"r²SCAN": -0.1, "HSE06": -0.09, "DD-PBE0": -0.09, "HISS": -0.12}, "imaginary_wavenumber_cm⁻¹": 81, "zero-point_change_eV": 0.03, "prefactor_THz": {"100 °C": 0.46, "250 °C": 0.51, "400 °C": 0.53}}], "rates": {"100 °C": {"prefactor_THz": 8.8, "log10_of_the_rate_per_second": {"r²SCAN": -0.9, "HSE06": 0.0, "DD-PBE0": 0.6, "HISS": 1.0, "HSE06, relaxed": 0.0}, "range_in_decades": 1.9, "H's_rate_over_D's": 1.1}, "250 °C": {"prefactor_THz": 9.2, "log10_of_the_rate_per_second": {"r²SCAN": 2.8, "HSE06": 3.4, "DD-PBE0": 3.9, "HISS": 4.2, "HSE06, relaxed": 3.4}, "range_in_decades": 1.4, "H's_rate_over_D's": 1.1}, "400 °C": {"prefactor_THz": 9.3, "log10_of_the_rate_per_second": {"r²SCAN": 4.8, "HSE06": 5.3, "DD-PBE0": 5.7, "HISS": 5.9, "HSE06, relaxed": 5.3}, "range_in_decades": 1.1, "H's_rate_over_D's": 1.1}}, "notes": ["Its rates, and H's over D's (in r²SCAN), count the other saddle given too, while the barrier and the prefactor beside them are those of r²SCAN's highest alone. A height over it is from single points at both saddles, as the search left them, with spin tested only at a narrow gap. Relaxed HSE06 takes HSE06's."]}, {"hop": "H moves among the metals", "saddles_on_the_way": 1, "H_moves_Å": [4.13], "film's_change": {"furthest_move": "O by 0.80 Å", "move_over_0.5_Å": "2 O", "bonds_made": "1 Ga–O"}, "saddle": {"its_unstable_mode_moves_most": "H", "hydrogen": [{"nearest_O_Å": 2.176, "its_metals": "Ga at 1.51 Å (3 O)", "Bader_charge_e": -0.37}], "atoms_within_3.5_Å_of_the_moving_H_xyz": "H 0.00 0.00 0.00; Ga 1.01 0.78 0.81; O -0.04 -0.23 -2.16; O -2.06 -0.89 0.32; O 0.73 -2.15 0.27; O -0.31 1.21 2.10; Zn -2.00 -0.06 -1.48; Ga 0.63 -1.88 -1.55; O 1.47 2.00 -0.58; Ga -1.87 0.19 1.81; Ga 1.18 1.13 -2.27; Ga -1.26 -2.66 0.28; O 2.22 -0.05 1.98; O -0.84 -2.98 -1.52", "imaginary_wavenumber_cm⁻¹": 116}, "end": {"hydrogen_is": "H on metal", "hydrogen": [{"nearest_O_Å": 2.284, "its_metals": "Ga at 1.61 Å (4 O), Zn at 2.21 Å (4 O)", "Bader_charge_e": -0.47}]}, "end_over_the_start_eV": {"r²SCAN": 0.78, "HSE06": 0.72, "DD-PBE0": 0.71, "HISS": 0.74, "HSE06, relaxed": 0.72}, "barrier_eV": {"r²SCAN": 2.06, "HSE06": 2.05, "DD-PBE0": 2.06, "HISS": 2.11, "HSE06, relaxed": 2.05}, "barrier's_range_across_methods": {"eV": 0.06, "percent_of_their_mean": 3}, "zero-point_change_eV": 0.04, "rates": {"100 °C": {"prefactor_THz": 0.8, "log10_of_the_rate_per_second": {"r²SCAN": -15.9, "HSE06": -15.8, "DD-PBE0": -16.0, "HISS": -16.5, "HSE06, relaxed": -15.8}, "range_in_decades": 0.8, "H's_rate_over_D's": 0.7}, "250 °C": {"prefactor_THz": 1.1, "log10_of_the_rate_per_second": {"r²SCAN": -7.8, "HSE06": -7.7, "DD-PBE0": -7.8, "HISS": -8.2, "HSE06, relaxed": -7.7}, "range_in_decades": 0.5, "H's_rate_over_D's": 0.8}, "400 °C": {"prefactor_THz": 1.4, "log10_of_the_rate_per_second": {"r²SCAN": -3.3, "HSE06": -3.2, "DD-PBE0": -3.3, "HISS": -3.6, "HSE06, relaxed": -3.2}, "range_in_decades": 0.4, "H's_rate_over_D's": 0.9}}}]}], "note_on_the_runs": "A run of rough relaxations has up to four, with the time of all and the steps of the longest.", "run_times": ["rough r²SCAN relaxations of a search, in our DFT code, 10 runs (163 atoms): 225 to 1,831 s each on 4 vCPUs (AMD EPYC, Intel Xeon).", "rough r²SCAN bands, with their saddles and descents, in our DFT code, 42 runs (163 atoms): 206 to 6,182 s each on 4 vCPUs (AMD EPYC, Intel Xeon).", "r²SCAN saddle search and single point, in our DFT code, 6 runs (163 atoms): 185 to 483 s each on 8 vCPUs (AMD EPYC, Intel Xeon).", "single points in HSE06, DD-PBE0, HISS, with the search for lower states, in our DFT code, 10 runs (163 atoms): 38 to 82 s each on one H100.", "HSE06 saddle search and single point, in our DFT code, 5 runs (163 atoms): 25 to 30 s each on one H100.", "r²SCAN relaxation and single point, in our DFT code, 5 runs (163 atoms): 142 to 439 s each on 8 vCPUs (AMD EPYC, Intel Xeon).", "HSE06 relaxation and single point, in our DFT code, 5 runs (163 atoms): 21 to 26 s each on one H100.", "the whole cell's rough r²SCAN force constants, by finite differences, in our DFT code, 8 runs (163 atoms): 165 to 209 s each on one H100.", "single points in r²SCAN, HSE06, DD-PBE0, HISS, with the search for lower states, in our DFT code, 2 runs (163 atoms): 51 to 52 s each on one H100."]}